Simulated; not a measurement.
{"formula": "WTe2", "space_group": "Pmn2_1", "property": "relaxed structure and ground state", "method": {"name": "revPBE", "program": "dft", "in_general": "The crystal is relaxed with density functional theory in a plane-wave PAW code, using revPBE, a GGA functional, with spin. DFT starts from a learned potential's guess (PET-MAD or PET-OMat) where that lies near the starting structure, and from the starting structure too where the guess goes far. A few collinear magnetic orders are tried wherever a moment survives, and the relaxation keeps the starting symmetry unless such an order lowers it. All this is at 0 K, for perfectly ordered crystals, without zero-point energy, spin–orbit coupling, a Hubbard U or long-range dispersion forces."}, "caution": "Some of these results are doubtful; see the notes after them.", "values": {"volume_Å3_per_atom": 39.68, "density_g_per_cm3": 6.12, "formation_energy_eV_per_atom": -0.109, "band_gap_eV": 0.0, "magnetic_order": "none"}, "structure": {"cell": {"a": 3.526, "b": 6.355, "c": 21.253}, "sites": [["W", "2a", 0, 0.0649, 0], ["W", "2a", 0, 0.5793, 0.4902], ["Te", "2a", 0, 0.1844, 0.4257], ["Te", "2a", 0, 0.3228, 0.8965], ["Te", "2a", 0, 0.67, 0.0644], ["Te", "2a", 0, 0.8372, 0.5937]], "relaxed_in": "revPBE", "starting_structure": "a calculated one from the Materials Project", "before_relaxation": {"space_group": "Pmn2_1", "cell": {"a": 3.519, "b": 6.302, "c": 15.006}, "sites": [["W", "2a", 0, 0.044, 0], ["W", "2a", 0, 0.6004, 0.4856], ["Te", "2a", 0, 0.2042, 0.3955], ["Te", "2a", 0, 0.3027, 0.8545], ["Te", "2a", 0, 0.648, 0.0901], ["Te", "2a", 0, 0.8577, 0.6312]]}}, "notes_on_the_results": {"notes": ["Relaxed WTe₂: space group Pmn2_1, 12 atoms in the primitive cell, 39.68 Å³ per atom, 6.12 g/cm³", "Neighbours: W1 has 6 Te at 2.73 to 2.86 Å and 4 W (2 at 2.87 and 2 at 3.53 Å) [WTe₆ octahedron, angles 76 to 117°]. W2 has 6 Te at 2.73 to 2.86 Å and 4 W (2 at 2.87 and 2 at 3.53 Å) [WTe₆ octahedron, angles 76 to 117°]. Te1 has 3 W (2 at 2.85 and 1 at 2.86 Å). Te2 has 3 W (2 at 2.73 and 1 at 2.74 Å). Te3 has 3 W (2 at 2.85 and 1 at 2.86 Å). Te4 has 3 W (2 at 2.73 and 1 at 2.74 Å).", "The strongest bonds, judged by their lengths, form layers, and the shortest contact between those is Te–Te at 7.14 Å.", "DFT ends in this structure from a learned potential's guess, which lay near the starting structure.", "Formation energy: −0.109 eV per atom, from bcc W (space group Im-3m) and trigonal Te (space group P3_121).", "Magnetism: no moments. No lower state came from starting with parallel spins.", "Band gap (revPBE): none, as the valence and conduction bands overlap, by at least 0.07 eV. The density of states at the Fermi level, averaged over about 0.1 eV, is 0.15 per eV per atom."], "on_the_method": {"caveats": ["Its layers, chains or molecules are all but unbound in this functional, so its volume probably depends on where the relaxation stopped."]}}, "run_times": {"this_calculation": ["revPBE single point, 4 runs (12 atoms): from 16 s (30 k-points, spin-polarised) to 38 s (80 k-points, spin-polarised, light settings) on 4 vCPUs (AMD EPYC), summing to 1.8 min.", "revPBE relaxation, 3 runs (12 atoms): from 18 s (90 k-points, 7 steps) to 62 s (120 k-points, 16 steps) on 16 vCPUs (AMD EPYC), summing to 2.0 min.", "revPBE single point with band energies (12 atoms, 90 k-points, bands at 108 k-points): 37 s on 16 vCPUs (AMD EPYC).", "revPBE single point with band energies (12 atoms, 90 k-points, bands at 11 k-points): 25 s on 4 vCPUs (AMD EPYC).", "Together these used 50 vCPU-minutes."]}}